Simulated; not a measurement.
{"formula": "Ba2PtCuAl4", "space_group": "Amm2", "property": "orbital make-up of the electronic states", "method": {"name": "r²SCAN, with Löwdin's projections of the states", "program": "our DFT code", "known_error": "In our tests on 61 crystals, our DFT code and VASP agreed within 0.05 eV on a centre and 1 point on a share nine times in ten, but another choice of orbitals often changes a share by 10 to 60% of itself, and typically moves a centre by 0.1 eV, or by 0.3 for an early metal's d and 0.7 for a metal's p."}, "notes": ["Our DFT code projects the states on free atoms' orbitals, made orthogonal by Löwdin's method, and our own script averages over energy, so counts and shares are approximate.", "A shell's centre is the mean energy of the middle 80% of its filled states, over all its element's atoms, and its marks are the means around their 10% and 90% points. Its count includes its share of the bonds, so a formally empty shell has one too.", "Energies are from the Fermi level, and states are counted down to −12 eV, or −17 for Ba 5p and Al 3p. A shell may have gaps between its marks, so its centre is a mean and needn't be a level. Weight in a distant band can pull a mark far out, and the centre too.", "Densities of states are of both spins, and are converged to about 5%, except beside narrow peaks and in dips. Those at the Fermi level are averaged over about 0.1 eV, so beside a steep edge they take in its tail.", "The rest of the states lies in shells that aren't named, such as most elements' outer s, or in no orbital, as between the atoms. Most metals' empty p shells aren't projected on, so their neighbours' counts and shares take in part of that weight.", "The empty d shell of Ba is projected on for the shares, and not for the counts.", "The d shell of Ba is wide enough to take in part of the neighbours' states, so its weight at the Fermi level can be too high.", "These states are calculated without spin–orbit coupling, which would split Ba 5p and Pt 5d."], "values": {"filled_shells": {"Ba 5p": {"electrons_per_atom": 6.0, "centre_eV": -13.85, "lower_mark_eV": -14.3, "upper_mark_eV": -13.4}, "Pt 5d": {"electrons_per_atom": 9.1, "centre_eV": -3.96, "lower_mark_eV": -5.5, "upper_mark_eV": -2.5}, "Cu 3d": {"electrons_per_atom": 9.7, "centre_eV": -3.6, "lower_mark_eV": -4.3, "upper_mark_eV": -3.0}, "Al 3p": {"electrons_per_atom": 2.6, "centre_eV": -2.73, "lower_mark_eV": -7.0, "upper_mark_eV": -0.4}}, "states_at_the_fermi_level_per_eV_per_atom": 0.5, "mean_states_per_eV_per_atom_in_ranges_from_the_fermi_level": {"−1.5 to 0 eV": 0.53, "−0.3 to 0 eV": 0.52, "0 to 0.3 eV": 0.48, "0 to 1.5 eV": 0.4}, "shares_at_the_fermi_level_percent": {"Al 3p": 46, "Ba 5d": 33, "Pt 5d": 5, "Cu 3d": 2, "the rest": 13}, "states_at_the_fermi_level_per_eV_per_atom_of_its_element": {"Ba 5d": 0.66, "Pt 5d": 0.22, "Cu 3d": 0.088, "Al 3p": 0.46}}, "structure": {"cell": {"a": 7.318, "b": 4.233, "c": 12.447}, "sites": [["Ba", "2a", 0, 0, 0], ["Ba", "2b", 0.5, 0, 0.082], ["Pt", "2a", 0, 0, 0.2661], ["Cu", "2b", 0.5, 0, 0.8134], ["Al", "4c", 0.1881, 0, 0.7321], ["Al", "4c", 0.3161, 0, 0.3528]], "relaxed_in": "r²SCAN", "starting_structure": "a calculated one from the Open Quantum Materials Database"}, "ground_state": {"method": "r²SCAN", "program": "our DFT code", "energy_above_hull_meV_per_atom": 7, "magnetic_order": "none"}, "notes_on_the_results": {"notes": ["Within 1.5 eV of the Fermi level the density of states, per eV and atom and averaged over about 0.1 eV, is highest (0.70) at −1.05 eV. It stays above half of that from −1.93 to +0.68 eV, which reaches beyond those 1.5 eV. Within 1.5 eV of the Fermi level it is lowest (0.29) at +0.90 eV."]}, "run_times": {"this_property": ["Our DFT code, r²SCAN single point with density of states, 2 runs (8 atoms, 405 k-points, 2,304-point k-mesh for the density of states): 40 to 44 s each on 16 vCPUs (AMD EPYC).", "Of these, the runs added for the analysis of the shells (methods run: r²SCAN) used 11 vCPU-minutes.", "Of these, the runs added for the analysis of the Fermi level (methods run: r²SCAN) used 12 vCPU-minutes.", "A calculation may also rest on runs that weren't added for it."]}}